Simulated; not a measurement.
{"molecule": "Ta(SH)4", "what": "How tetrakis(sulfanyl)tantalum ionises, takes up an electron and breaks into ions, in the gas", "formula": "H4S4Ta", "ligands": {"SH": "sulfanyl"}, "about": "Each species is calculated as one molecule in vacuum, in its lowest form found. Molecules are chosen to fill series, and some have never been made.", "series": ["The ions of M(SH)4, in the gas", "The ions of TaX4, in the gas", "The ions of Ta(SH)ₙ, in the gas", "Ions by the loss of SH from M(SH)4, in the gas", "Ions by the loss of X from TaX4, in the gas", "Ions by the loss of SH from Ta(SH)ₙ, in the gas"], "method": {"program": "PySCF 2.15.1, with density fitting. Our own code converges most of its orbitals, by direct minimisation, moves the atoms, and does some of its sums in a faster order.", "structures": "Relaxed in ωB97X-D3(BJ) and def2-TZVP (def2-SVP on C and H past 12 atoms), with core potentials beyond Kr, and with diffuse s and p functions for an anion. Differences of its forces gave the harmonic vibrations. Hirshfeld's charges and spins rest on spherical, spin-restricted Hartree–Fock atoms in their ground configurations, with fractional fillings.", "search": "A neutral's shapes, conformers and spins were searched with the learned potential OrbMol-v2, and then with DFT. Each ion was relaxed in its likely spins, first in def2-SVP, from the neutral's structure, from forms that the potential proposed and, with up to 8 atoms, from stretched and bent ones. It's the lowest form that any start reached, even if its bonds changed. Other isomers weren't searched for, and may lie lower.", "energies": "Differences of single points on those structures, with all electrons and scalar relativity (X2C), in x2c-TZVPPall with diffuse s, p and d functions (on H, x2c-TZVPall with a diffuse s). Each electronic state is the lowest found in ωB97X-D3(BJ), and the other methods start from it. Open shells are unrestricted, and so is a singlet where that was found to lower it. The main method is ωB97M-V, whose VV10 term is added after convergence, and B2GP-PLYP is a double hybrid. Each species has the spin that is lowest in ωB97M-V, unless all three other functionals put another lower. PBE0, and r²SCAN more so, tend to spread a hole or an extra electron too widely, which makes such ions too stable. An anion counts only if it holds its electron, in ωB97M-V and at its own structure, since the energy of one that doesn't depends on the basis.", "CCSD(T)": "On BHandHLYP's determinant of the same state, in x2c-QZVPPall with diffuse s to f functions (on H, x2c-TZVPPall with diffuse s and p). The empty orbitals are cut to the natural ones with fillings over about 10⁻⁴, and MP2 adds the rest. The valence is correlated, with the outer core of groups 1 to 12 and the filled d shell of groups 13 and 14. It isn't extrapolated to a complete basis.", "shared_terms": "Every method's value includes the same spin–orbit shift, from two-component X2C with Boettger's screening, in a split-valence basis, with 30% exact and 70% non-collinear Slater exchange, whose spin part is scaled where a transition metal's spin would otherwise change. In tests that scaling itself lowered a state by up to 0.14 eV (2% of an ionisation energy), and which states had it isn't recorded. The shift can also miss much of a degenerate level's lowering, which matters most in small radicals of heavy metals. Adiabatic values and thresholds are for 0 K, with the same unscaled zero-point energies. Vertical ones have none. An affinity is positive where the anion lies below the neutral.", "neutrals_whose_search_was_refined_in_PBE0-D3(BJ)_in_dft": ["SH"]}, "checks_against_measurements": ["On 24 measured vertical ionisation energies of transition metals' compounds (d⁰ and d¹⁰ halides and oxides, metallocenes and two carbonyls), ωB97M-V is off by a mean of 0.22 eV (2.3%), which passes the limit of 5% that was set beforehand, as do its trends. It had no case like this one, so this counts as unchecked.", "On 23 measured adiabatic ionisation energies of transition metals' compounds (small oxides, carbonyls, Cp compounds and three monofluorides), ωB97M-V is off by a mean of 0.22 eV (2.9%), which passes the limit of 5% that was set beforehand, as do its trends. It had no case like this one, so this counts as unchecked.", "On 36 measured adiabatic electron affinities of transition metals' compounds (mostly oxides and carbonyls, with only two halides), ωB97M-V is off by a mean of 0.20 eV (9.8%), which passes the limit of 12% that was set beforehand, as do its trends. It had no case like this one, so this counts as unchecked.", "On 14 measured vertical detachment energies (two thirds of them of metal halides' closed-shell anions), ωB97M-V is off by a mean of 0.13 eV (2.7%), but that is too few to judge. It gave no value for 1 more. Its mean signed error is -2.0%, and its largest is 0.22 eV. Its differences between related molecules are 17% off, and 5 of the 5 that are clearly not zero have the right sign. The other methods' mean errors are PBE0-D3(BJ) 11.1% on 14, r²SCAN-D4 15.0% on 14, B2GP-PLYP-D3(BJ) 5.4% on 14, CCSD(T) 1.2% on 14.", "On 16 measured thresholds of dissociative ionisation (of halomethanes, three hydrides and three carbonyls), ωB97M-V is off by a mean of 0.25 eV (2.1%), which passes the limit of 3% that was set beforehand, as do its trends. It had no case like this one, so this counts as unchecked.", "Vertical affinities and the other thresholds have no check of their own."], "check_of_the_search": "120 of these molecules, of up to 25 atoms, were drawn at random and calculated again from other starts, with twice the search. Of 63 main-group ones, 59 kept their ionisation energies and adiabatic affinity within 0.05 eV (about 0.5% of an ionisation energy), and in 1 a value changed by over 0.2 eV or only one search found the ion. Of 57 with a transition metal, 54 kept their ionisation energies and adiabatic affinity within 0.05 eV (about 0.5% of an ionisation energy), and in none a value changed by over 0.2 eV or only one search found the ion.", "check_in_a_second_code": "Psi4 1.11 repeated ωB97M-V's single points for 56 small molecules drawn at random, from its own first guess and with no search for the electronic state. Of 99 adiabatic ionisation energies and affinities, 88 agree within 0.02 eV (about 0.2% of an ionisation energy, or 1% of an affinity), and 9 differ by over 0.1 eV. In 8 of those Psi4's total energies are the higher, as they would be if it stopped in a higher state. The median difference is 0.3 meV. ", "doubts": ["Some of these results are doubtful; see the notes after them."], "ionisation": {"vertical_ionisation_energy": {"eV": {"ωB97M-V": 7.42, "PBE0-D3(BJ)": 7.34, "r²SCAN-D4": 7.22, "B2GP-PLYP-D3(BJ)": 7.17, "CCSD(T)": 7.27}, "agreement": "They agree on its sign, and span 0.25 eV (3% of ωB97M-V's).", "of_which_eV": {"spin–orbit": 0.0}}, "adiabatic_ionisation_energy": {"eV": {"ωB97M-V": 6.94, "PBE0-D3(BJ)": 6.86, "r²SCAN-D4": 6.76, "B2GP-PLYP-D3(BJ)": 6.7, "CCSD(T)": 6.83}, "agreement": "They agree on its sign, and span 0.24 eV (3% of ωB97M-V's).", "of_which_eV": {"zero-point": 0.0, "spin–orbit": -0.01}}, "the_ion's_relaxation_from_the_neutral's_structure_in_ωB97M-V_eV": -0.46, "the_orbital_that_is_emptied_in_ωB97M-V": {"percent_on": {"Ta 5d": 79, "H 1s": 10, "S 3p": 5}, "rms_radius_Å": 1.7, "without_that_electron_it_is_a": "singlet"}}, "attachment": {"vertical_electron_affinity": {"eV": {"ωB97M-V": 1.28, "PBE0-D3(BJ)": 1.24, "r²SCAN-D4": 1.17, "B2GP-PLYP-D3(BJ)": 1.15, "CCSD(T)": 1.3}, "agreement": "They agree on its sign, and span 0.15 eV (12% of ωB97M-V's).", "of_which_eV": {"spin–orbit": 0.03}}, "adiabatic_electron_affinity": {"eV": {"ωB97M-V": 1.49, "PBE0-D3(BJ)": 1.38, "r²SCAN-D4": 1.3, "B2GP-PLYP-D3(BJ)": 1.33, "CCSD(T)": 1.47}, "agreement": "They agree on its sign, and span 0.19 eV (13% of ωB97M-V's).", "of_which_eV": {"zero-point": -0.02, "spin–orbit": 0.02}}, "anion's_vertical_detachment_energy": {"eV": {"ωB97M-V": 1.8, "PBE0-D3(BJ)": 1.72, "r²SCAN-D4": 1.64, "B2GP-PLYP-D3(BJ)": 1.62, "CCSD(T)": 1.73}, "agreement": "They agree on its sign, and span 0.18 eV (10% of ωB97M-V's).", "of_which_eV": {"spin–orbit": 0.03}}, "the_ion's_relaxation_from_the_neutral's_structure_in_ωB97M-V_eV": -0.25, "the_extra_electron's_orbital_in_the_relaxed_anion_in_ωB97M-V": {"percent_on": {"Ta 5d": 74, "H 1s": 9, "S 3p": 6, "Ta 6s": 5, "beyond the free atoms' filled and partly filled shells": 5}, "rms_radius_Å": 1.8, "note": "One of the two states is a broken-symmetry singlet, which can make this orbital too local.", "without_that_electron_it_is_a": "doublet"}}, "breaking": {"a_threshold_is": "The least energy that an electron has to bring, for two parts at rest in their lowest forms. An ion can appear later than that, since no barrier or rate of breaking is calculated, and attachment happens only at the molecule's resonances, which aren't calculated either. A negative threshold means that the step gives out energy. To break a bond into neutrals or an ion pair, an electron usually has to excite the molecule first, which can take several eV more than the energy given. Only the breaks that are listed were calculated, and another, such as one within a ligand or the loss of H2 or HX, may need less.", "breaks": [{"parts": [{"species": "Ta(SH)3", "name": "tris(sulfanyl)tantalum", "spins": {"Ta(SH)3": "singlet", "Ta(SH)3⁺": "doublet", "Ta(SH)3⁻": "doublet"}, "in_ωB97M-V_eV": {"adiabatic ionisation energy": 7.14, "adiabatic electron affinity, to Ta(SH)3⁻ (rearranged)": 3.32}, "notes": ["Ta(SH)3 has 3 further Ta–H contacts at a bonding distance (2.16, 2.17, 2.18 Å).", "Ta(SH)3⁻ has 2 stretched or broken Ta–H bonds (2.83, 2.99 Å) and 1 stretched or broken S–H bond (3.21 Å)."]}, {"species": "SH", "name": "sulfanyl radical", "spins": {"SH": "doublet", "SH⁺": "triplet", "SH⁻": "singlet"}, "in_ωB97M-V_eV": {"adiabatic ionisation energy": 10.39, "adiabatic electron affinity": 2.27}}], "thresholds": [{"bond dissociation energy at 0 K": "Ta(SH)4 → Ta(SH)3 + SH", "eV": {"ωB97M-V": 3.66, "PBE0-D3(BJ)": 3.85, "r²SCAN-D4": 3.83, "B2GP-PLYP-D3(BJ)": 3.76, "CCSD(T)": 3.62}, "agreement": "They agree on its sign, and span 0.23 eV (6% of ωB97M-V's).", "of_which_eV": {"zero-point": -0.15, "spin–orbit": -0.07}}, {"dissociative ionisation": "e⁻ + Ta(SH)4 → Ta(SH)3⁺ + SH + 2 e⁻", "eV": {"ωB97M-V": 10.79, "PBE0-D3(BJ)": 10.81, "r²SCAN-D4": 10.7, "B2GP-PLYP-D3(BJ)": 10.78, "CCSD(T)": 10.72}, "agreement": "They agree on its sign, and span 0.11 eV (1% of ωB97M-V's).", "of_which_eV": {"zero-point": -0.11, "spin–orbit": -0.03}, "dissociation_energy_of_Ta(SH)4⁺_into_these_in_ωB97M-V_eV": 3.86}, {"dissociative ionisation": "e⁻ + Ta(SH)4 → Ta(SH)3 + SH⁺ + 2 e⁻", "eV": {"ωB97M-V": 14.05, "PBE0-D3(BJ)": 14.2, "r²SCAN-D4": 14.2, "B2GP-PLYP-D3(BJ)": 14.05, "CCSD(T)": 13.96}, "agreement": "They agree on its sign, and span 0.24 eV (2% of ωB97M-V's).", "of_which_eV": {"zero-point": -0.16, "spin–orbit": -0.04}, "dissociation_energy_of_Ta(SH)4⁺_into_these_in_ωB97M-V_eV": 7.11}, {"dissociative attachment": "e⁻ + Ta(SH)4 → Ta(SH)3⁻ (rearranged) + SH", "eV": {"ωB97M-V": 0.34, "PBE0-D3(BJ)": 0.5, "r²SCAN-D4": 0.43, "B2GP-PLYP-D3(BJ)": 0.39, "CCSD(T)": 0.23}, "agreement": "They agree on its sign, and span 0.27 eV (79% of ωB97M-V's).", "of_which_eV": {"zero-point": -0.13, "spin–orbit": -0.02}, "dissociation_energy_of_Ta(SH)4⁻_into_these_in_ωB97M-V_eV": 1.84}, {"dissociative attachment": "e⁻ + Ta(SH)4 → Ta(SH)3 + SH⁻", "eV": {"ωB97M-V": 1.39, "PBE0-D3(BJ)": 1.66, "r²SCAN-D4": 1.62, "B2GP-PLYP-D3(BJ)": 1.59, "CCSD(T)": 1.37}, "agreement": "They agree on its sign, and span 0.29 eV (21% of ωB97M-V's).", "of_which_eV": {"zero-point": -0.15, "spin–orbit": -0.04}, "dissociation_energy_of_Ta(SH)4⁻_into_these_in_ωB97M-V_eV": 2.89}, {"ion pair": "e⁻ + Ta(SH)4 → Ta(SH)3⁺ + SH⁻ + e⁻", "eV": {"ωB97M-V": 8.53, "PBE0-D3(BJ)": 8.62, "r²SCAN-D4": 8.5, "B2GP-PLYP-D3(BJ)": 8.6, "CCSD(T)": 8.47}, "agreement": "They agree on its sign, and span 0.15 eV (2% of ωB97M-V's).", "of_which_eV": {"zero-point": -0.11, "spin–orbit": 0.0}}]}], "notes": ["In ωB97M-V the lowest dissociative ionisation here is e⁻ + Ta(SH)4 → Ta(SH)3⁺ + SH + 2 e⁻, at 10.79 eV. It's the lowest in the other methods too.", "In ωB97M-V the lowest dissociative attachment here is e⁻ + Ta(SH)4 → Ta(SH)3⁻ (rearranged) + SH, at 0.34 eV. It's the lowest in the other methods too.", "Of the thresholds given, the lowest whose ion keeps its own bonds is e⁻ + Ta(SH)4 → Ta(SH)3 + SH⁻, at 1.39 eV."]}, "structures": [{"species": "Ta(SH)4", "spin": "doublet", "⟨S²⟩_in_ωB97M-V": 0.75, "starts_relaxed": {"by the learned potential": 36, "by DFT": 3}, "in_ωB97X-D3(BJ)": {"parts": [{"part": "Ta", "count": 1, "Hirshfeld_charge_e": 0.41, "Hirshfeld_spin": 0.77}, {"part": "SH", "count": 1, "distances_Å": {"Ta–S": 2.352}, "Hirshfeld_charge_e": -0.11, "Hirshfeld_spin": 0.05}, {"part": "SH", "count": 3, "distances_Å": {"Ta–S": 2.337}, "Hirshfeld_charge_e": -0.1, "Hirshfeld_spin": 0.06}], "angles_degrees": {"S–Ta–S": [107, 108, 110, 112]}, "zero_point_energy_eV": 0.999, "atoms_Å": "Ta 0.000 0.000 0.000; S -1.803 0.233 1.493; H -2.065 -1.083 1.578; S -0.576 0.633 -2.175; H -1.485 -0.328 -2.422; S 1.723 1.405 0.706; H 1.803 1.004 1.988; S 0.644 -2.249 0.039; H 1.575 -2.206 -0.930"}}, {"species": "Ta(SH)4⁺", "spin": "singlet", "spins_relaxed": ["singlet", "triplet"], "starts_relaxed": {"by the learned potential": 38, "by DFT": 4}, "in_ωB97X-D3(BJ)": {"parts": [{"part": "Ta", "count": 1, "Hirshfeld_charge_e": 0.57}, {"part": "SH", "count": 1, "distances_Å": {"Ta–S": 2.283}, "Hirshfeld_charge_e": 0.14}, {"part": "SH", "count": 2, "distances_Å": {"Ta–S": 2.297}, "Hirshfeld_charge_e": 0.11}, {"part": "SH", "count": 1, "distances_Å": {"Ta–S": 2.307}, "Hirshfeld_charge_e": 0.08}], "angles_degrees": {"S–Ta–S": [106, 107, 108, 111, 115]}, "zero_point_energy_eV": 0.998, "atoms_Å": "Ta 0.000 0.000 0.000; S -1.693 0.025 1.530; H -2.164 -1.112 0.963; S -0.906 0.331 -2.085; H 0.267 0.016 -2.675; S 1.306 1.832 0.447; H 2.006 1.167 1.390; S 1.191 -1.958 0.264; H 1.899 -1.736 -0.864"}}, {"species": "Ta(SH)4⁻", "spin": "singlet", "⟨S²⟩_in_ωB97M-V": 0.45, "spins_relaxed": ["singlet", "triplet"], "electronic_energies_of_other_low_spins_over_this_one_eV": {"triplet": {"ωB97M-V": 0.04, "PBE0-D3(BJ)": 0.07, "r²SCAN-D4": 0.03, "B2GP-PLYP-D3(BJ)": 0.09}}, "starts_relaxed": {"by the learned potential": 68, "by DFT": 6}, "in_ωB97X-D3(BJ)": {"parts": [{"part": "Ta", "count": 1, "Hirshfeld_charge_e": 0.2, "Hirshfeld_spin": 0.03}, {"part": "SH", "count": 2, "distances_Å": {"Ta–S": 2.374}, "Hirshfeld_charge_e": -0.29, "Hirshfeld_spin": -0.08}, {"part": "SH", "count": 1, "distances_Å": {"Ta–S": 2.374}, "Hirshfeld_charge_e": -0.31, "Hirshfeld_spin": 0.06}, {"part": "SH", "count": 1, "distances_Å": {"Ta–S": 2.394}, "Hirshfeld_charge_e": -0.32, "Hirshfeld_spin": 0.07}], "angles_degrees": {"S–Ta–S": [90, 94, 118, 119]}, "zero_point_energy_eV": 1.016, "atoms_Å": "Ta 0.000 0.000 0.000; S 0.190 0.713 2.257; H 0.920 1.843 2.194; S -0.818 1.516 -1.635; H -2.025 1.916 -1.198; S -1.276 -1.924 0.552; H -1.503 -2.525 -0.632; S 2.002 -0.293 -1.279; H 1.796 0.505 -2.349"}}], "notes_on_the_results": {"doubts": ["The triplet of Ta(SH)4⁻ lies too close to its singlet to be sure of its spin.", "In ωB97M-V, Ta(SH)4⁻ is a mixture of spins (⟨S²⟩ is 0.45, against 0.00 for a pure singlet), and no energy is corrected for that.", "The methods disagree on the spin of Ta(SH)3: the triplet is lower in PBE0-D3(BJ) and r²SCAN-D4, by up to 0.10 eV. The relaxed Ta(SH)3 is taken as the singlet in every method.", "In the reference determinant of B2GP-PLYP-D3(BJ), Ta(SH)4⁻ at the neutral's structure is a mixture of spins (⟨S²⟩ is 0.42, against 0.00 for a pure singlet), which makes B2GP-PLYP-D3(BJ) less sure."]}, "run_times": ["search over shapes, conformers and spins, with the learned potential OrbMol-v2, 2 runs (7 to 9 atoms): 30 to 31 s each on 4 vCPUs (AMD EPYC).", "ωB97X-D3(BJ) relaxations of a neutral species, with its vibrations, and its single points in four functionals and with spin–orbit coupling, and its ions at that structure, its Hartree–Fock orbitals and its dipole in small fields, in PySCF, 2 runs (7 to 9 atoms): 1,228 to 1,530 s each on 8 vCPUs (AMD EPYC, Intel Xeon).", "CCSD(T) in a quadruple-zeta basis, in PySCF, 12 runs (7 to 9 atoms): 166 to 3,991 s each on 16 vCPUs (AMD EPYC, Intel Xeon).", "search over the ions' shapes, conformers and spins, with the learned potential OrbMol-v2, 2 runs (7 to 9 atoms): 29 to 59 s each on 4 vCPUs (AMD EPYC).", "ωB97X-D3(BJ) relaxations of a cation, with its vibrations, and its single points in four functionals and with spin–orbit coupling, in PySCF, 2 runs (7 to 9 atoms): 511 to 631 s each on 8 vCPUs (AMD EPYC, Intel Xeon).", "ωB97X-D3(BJ) relaxations of an anion, with its vibrations, and its single points in four functionals and with spin–orbit coupling, in PySCF, 2 runs (7 to 9 atoms): 813 to 2,351 s each on 8 vCPUs (AMD EPYC).", "ωB97X-D3(BJ) relaxations of a neutral species, with its vibrations, and its single points in four functionals and with spin–orbit coupling, and its ions at that structure, its Hartree–Fock orbitals and its dipole in small fields, in PySCF (2 atoms): 40 s on 4 vCPUs (AMD EPYC).", "CCSD(T) in a quadruple-zeta basis, in PySCF, 3 runs (2 atoms): 8 to 18 s each on 4 vCPUs (AMD EPYC).", "ωB97X-D3(BJ) relaxations of a cation, with its vibrations, and its single points in four functionals and with spin–orbit coupling, in PySCF (2 atoms): 25 s on 4 vCPUs (AMD EPYC).", "ωB97X-D3(BJ) relaxations of an anion, with its vibrations, and its single points in four functionals and with spin–orbit coupling, in PySCF (2 atoms): 28 s on 4 vCPUs (AMD EPYC).", "a repeat of two charges' ωB97M-V single points, for the orbital between them, in PySCF, 2 runs (9 atoms): 49 to 186 s each on 8 vCPUs (AMD EPYC, Intel Xeon)."]}